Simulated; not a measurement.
{"formula": "Y2Sc4Se9", "space_group": "P-3c1", "property": "spin–orbit splittings at the band edges", "method": {"name": "r²SCAN with spin–orbit coupling", "program": "dft", "known_error": "In our tests on 11 semiconductors with no atom heavier than tellurium, r²SCAN's split-off energies were typically 5% under the measured ones (in Carrier and Wei, arXiv:cond-mat/0403409), while its gaps are usually too narrow, and its spin splittings have had only one test against measurement (Sakano et al., arXiv:1205.3005)."}, "notes": ["The bands, and so the gap, were made self-consistent with spin–orbit coupling, with no atom moved.", "The crystal has an inversion, which with time reversal keeps every level twofold, so no band's spins are split.", "Coordinates of k are in the reciprocal axes of the conventional cell.", "The remaining notes are on the crystal's structure and ground state.", "The gap in r²SCAN+rVV10 is typically 20 to 30% too narrow, by our tests."], "values": {"r²SCAN_gap_without_the_coupling_eV": 1.72, "r²SCAN_gap_with_the_coupling_eV": 1.61, "valence_top_at": "Γ", "conduction_bottom_at": "near k = (0.31, 0.31, 0)", "valence_spin_splitting_meV": 0, "valence_spin_splitting_coefficient_α_eV_Å": 0, "conduction_spin_splitting_meV": 0, "conduction_spin_splitting_coefficient_α_eV_Å": 0}, "structure": {"cell": {"a": 6.867, "c": 18.722}, "sites": [["Y", "4c", 0, 0, 0.1512], ["Sc", "4d", "1/3", "2/3", 0.01], ["Sc", "4d", "1/3", "2/3", 0.3215], ["Se", "6f", 0.3225, 0, 0.25], ["Se", "12g", 0.0201, 0.3717, 0.9172]], "relaxed_in": "r²SCAN+rVV10", "starting_structure": "a calculated one from the Alexandria database"}, "ground_state": {"method": "r²SCAN+rVV10", "program": "dft", "energy_above_hull_meV_per_atom": 52, "magnetic_order": "none"}, "notes_on_the_results": {"notes": ["Without the coupling, the valence edge at Γ has three levels within 100 meV. With it, the second pair of levels there lies 73 meV lower than the first, and the third 436 meV lower. The closest fit to one threefold level has a split-off energy of 391 meV. That doesn't count as a value, since without the coupling another level lies 359 meV lower, and the coupling here may be strong enough to mingle the two.", "Without the coupling, the conduction edge isn't a threefold level that lies clear of the other bands, so it gets no split-off energy."]}, "run_times": {"this_property": ["r²SCAN single point (30 atoms, 36 k-points): 16 s on 4 vCPUs (AMD EPYC).", "r²SCAN single point (30 atoms, 72 k-points): 11 s on 16 vCPUs (AMD EPYC).", "r²SCAN single point with band energies, 2 runs (30 atoms, 36 k-points): 11 s (bands at 15 k-points) and 11 s (bands at 6 k-points) on 16 vCPUs.", "r²SCAN+SOC single point with band energies (30 atoms, 36 k-points, with a search for the band edges over many further k-points): 40 s on 16 vCPUs (AMD EPYC).", "Together these used 21 vCPU-minutes."]}}